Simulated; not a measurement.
{"formula": "Sc4Ta2Ge3C3", "space_group": "C2/c", "property": "Bader charges", "method": {"name": "r²SCAN, with Bader's analysis of the density", "program": "our DFT code", "known_error": "In our tests on over 100 crystals, our DFT code's and VASP's mean charges of an element differed by 0.01 e in the median, and by about 0.3 e at most, in perchlorates, where our DFT code's match a calculation with all the electrons."}, "notes": ["A Bader charge is not an oxidation state: in a salt it's usually smaller, and in an alloy it also counts how the atoms share the space.", "Our own script averages the atoms' charges, and gives any maximum of the density on a bond between two like atoms of a non-metal or metalloid to those atoms.", "Electrons between the atoms, as in an electride, count as an atom's unless the density has a maximum there.", "The values leave out spin–orbit coupling."], "values": {"mean_charges_e": {"Sc": 1.62, "Ta": 1.54, "Ge": -1.09, "C": -2.09}, "mean_basin_volumes_Å3": {"Sc": 10.4, "Ta": 13.7, "Ge": 24.5, "C": 14.8}}, "structure": {"cell": {"a": 9.814, "b": 5.68, "c": 13.817, "beta": 104.11}, "sites": [["Sc", "8f", 0.1158, 0.0754, 0.0961], ["Sc", "8f", 0.2131, 0.0885, 0.4038], ["Ta", "8f", 0.0601, 0.4128, 0.9199], ["Ge", "4e", 0, 0.8665, 0.25], ["Ge", "8f", 0.1414, 0.4449, 0.2484], ["C", "4c", 0.25, 0.25, 0], ["C", "8f", 0.0793, 0.2621, 0.5001]], "relaxed_in": "r²SCAN", "starting_structure": "a calculated one from the Open Quantum Materials Database"}, "ground_state": {"method": "r²SCAN", "program": "our DFT code", "energy_above_hull_meV_per_atom": 65, "magnetic_order": "none"}, "run_times": {"this_property": ["Our DFT code, r²SCAN single point with Bader charges (24 atoms, 240 k-points): 24 s on 16 vCPUs (AMD EPYC)."]}}